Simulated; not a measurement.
{"property": "formation energy of a vacancy, by several methods", "host": "HfO2", "host_structure": "polar orthorhombic", "defect": "neutral vacancy of O, on that one of its 2 unlike sites whose bonds in r²SCAN's perfect crystal are about Hf 2.03, Hf 2.14, Hf 2.14 Å", "charge": 0, "unpaired_electrons": 0, "definition": "The energy to take one atom of O out of the crystal and into half a free O₂ molecule in its triplet, which each method calculates in a box of 11 Å at Γ, with no empirical correction. The vacancy was relaxed from one slightly shaken start, and no other form or spin was sought. The neutral state needn't be the stable one.", "in_every_method": "The structures are r²SCAN's, in fixed supercells on the host's r²SCAN lattice, and the other methods' values are at those. A method shares the doubts of those that it builds on. There is no zero-point, thermal or spin–orbit term, and the two functionals have no added dispersion term. The values are for supercells with no spin polarisation, and a state with opposite moments on two parts of the defect can be lower.", "check_against_measurements": "The measured energies are few and unsure, and were converted to these references. Those of O vacancies are in MgO, SrO, BaO, Cu₂O and ThO₂, where ThO₂'s is of an ionised vacancy, and the methods agree far better with each other than with MgO's, BaO's and ThO₂'s. Those of F centres are in CsCl, CsBr and CsI.", "methods": [{"method": "r²SCAN", "program": "dft", "how": "Plane-wave PAW DFT at 520 eV, in 288 sites. The structures were relaxed with Γ alone, and the value is from single points with one mean-value k-point.", "known_error": "It missed 5 measured O vacancies by 0.98 eV on average (at worst 1.89 too low), and 3 F centres by 0.27.", "formation_energy_eV": 6.85}, {"method": "HSE06", "program": "dft", "how": "r²SCAN's value, plus the change from r²SCAN to HSE06 in self-consistent single points, in 96 sites at 520 eV with 2×2×2 k-points.", "known_error": "It missed 5 measured O vacancies by 1.25 eV on average (at worst 2.31 too low), and 3 F centres by 0.53.", "formation_energy_eV": 6.57}, {"method": "RPA+ on r²SCAN's orbitals", "program": "dft", "how": "r²SCAN's value, plus the change from r²SCAN to exact exchange with random-phase correlation and a local short-range correction, evaluated once on r²SCAN's orbitals. That is for the whole cell of 96 sites at 500 eV, without the cores' correlation, at the one k-point (½, ½, 0).", "known_error": "It missed 5 measured O vacancies by 0.90 eV on average (at worst 1.82 too low), and 3 F centres by 0.13.", "formation_energy_eV": 6.88, "each_run_with_its_scf": ["70.0 minutes on 60 vCPUs, with 38 GiB", "68.5 minutes on 60 vCPUs, with 38 GiB", "0.5 minutes on 32 vCPUs, with 3 GiB"]}, {"method": "RPA+ on HSE06's orbitals", "program": "dft", "how": "HSE06's value, plus the change from HSE06 to exact exchange with random-phase correlation and a local short-range correction, evaluated once on HSE06's orbitals. That is for the whole cell of 96 sites at 500 eV, without the cores' correlation, at the one k-point (½, ½, 0).", "known_error": "It missed 5 measured O vacancies by 0.86 eV on average (at worst 1.76 too low), and 3 F centres by 0.12.", "formation_energy_eV": 6.96, "each_run_with_its_scf": ["80.8 minutes on 60 vCPUs, with 60 GiB", "63.2 minutes on 60 vCPUs, with 60 GiB", "1.1 minutes on 32 vCPUs, with 3 GiB"]}, {"method": "CCSD(T) embedded in RPA+", "program": "dft", "how": "The value in RPA+ on HSE06's orbitals, plus the change when coupled cluster with singles, doubles and perturbative triples replaces it for 74 electrons on and around 1 O and 3 Hf in the perfect crystal, and for the same region with its defect, in the same cell and at the same k-point. It keeps about 8 to 11 virtual natural orbitals for each occupied one, with an MP2 correction for more. The rest of the crystal stays in RPA+. The molecule is wholly in CCSD(T).", "known_error": "It missed 5 measured O vacancies by 0.84 eV on average (at worst 1.71 too low), and 3 F centres by 0.05. More virtual orbitals raised MgO's by 0.03 eV, but a Schottky pair's in NaCl by 0.27. No larger region was tried, and it could move a value by tenths of an eV.", "formation_energy_eV": 7.08, "each_run_with_its_scf_and_rpa": ["193.2 minutes on 60 vCPUs, with 79 GiB", "188.8 minutes on 60 vCPUs, with 67 GiB", "1.1 minutes on 32 vCPUs, with 3 GiB", "3.3 minutes on 32 vCPUs, with 8 GiB"]}], "warnings_in_those_runs": {"correlation_precision": "With these settings, the correlated method runs partly below double precision."}, "structures": {"about": "r²SCAN's places in the smaller cell, in Å, of the atoms near the change, in the perfect crystal and then with each defect. A star marks CCSD(T)'s region.", "unit_cell_ang": [[0.0, 5.03, 0.0], [0.0, 0.0, 5.059], [5.246, 0.0, 0.0]], "supercell_ang": [[10.493, 0.0, 0.0], [5.246, 10.061, 0.0], [5.246, 0.0, 10.118]], "atoms": ["O* 0.00 0.00 0.00 → absent", "Hf* -0.87 1.70 0.71 → -0.84 1.67 0.69", "Hf* 1.76 -0.99 0.71 → 1.76 -0.98 0.72", "Hf* -0.53 -0.99 -1.82 → -0.53 -0.98 -1.83", "O 0.71 -2.36 -0.56 → 0.71 -2.29 -0.56", "O -2.62 0.70 0.00 → -2.57 0.68 -0.02", "O 2.62 0.70 0.00 → 2.60 0.70 0.01", "O -1.92 -1.97 -0.56 → -1.91 -1.97 -0.56", "O 0.71 2.67 -0.56 → 0.70 2.66 -0.55", "O 1.23 0.00 2.53 → 1.24 0.00 2.53", "O 1.23 0.00 -2.53 → 1.22 -0.01 -2.54", "O -1.39 0.70 2.53 → -1.39 0.71 2.51", "O -1.39 0.70 -2.53 → -1.39 0.72 -2.53", "O 0.52 -2.36 1.97 → 0.53 -2.38 1.97", "Hf 2.10 1.70 -1.82 → 2.07 1.68 -1.81"]}, "run_times": ["r²SCAN relaxation of the crystal, in the DFT code (12 atoms): 36 s on 16 vCPUs (AMD EPYC).", "r²SCAN relaxation, in the DFT code, 3 runs (2 to 287 atoms): 8 to 106 s each on 16 vCPUs (AMD EPYC).", "r²SCAN single point, in the DFT code, 5 runs (2 to 288 atoms): 11 to 152 s each on 16 vCPUs (AMD EPYC).", "HSE06 single point, in the DFT code, 3 runs (2 to 96 atoms): 15 to 216 s each on 16 vCPUs (AMD EPYC).", "RPA+ single point on r²SCAN's orbitals, in the DFT code, 2 runs (95 to 96 atoms): 4,114 to 4,199 s each on 60 vCPUs (Intel Xeon).", "RPA+ single point, in the DFT code, 2 runs (2 atoms): 34 to 67 s each on 32 vCPUs (Intel Xeon).", "RPA+ single point on HSE06's orbitals, in the DFT code, 2 runs (95 to 96 atoms): 3,796 to 4,846 s each on 60 vCPUs (Intel Xeon).", "CCSD(T) within RPA+ single point on HSE06's orbitals, in the DFT code, 2 runs (95 to 96 atoms): 11,328 to 11,592 s each on 60 vCPUs (Intel Xeon).", "CCSD(T) within RPA+ single point, in the DFT code (2 atoms): 201 s on 32 vCPUs (Intel Xeon)."]}